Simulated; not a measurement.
{"material": "amorphous Si₇₄C₂₀N₆ at 2.515 g/cm³", "family": "covalent amorphous films", "design": {"base": "Si", "second": "N", "second_percent": 6, "third": "C", "third_percent": 20, "fourth": null, "fourth_percent": 0, "packing": 102}, "nominal_atomic_percent": {"C": 20.0, "N": 6.0, "Si": 74.0}, "method": "One cell of this glass, which learned potentials quenched from the melt and DFT then relaxed. One cell's values scatter about the glass's. Springs hindered gas molecules from forming while it was hot, and where there is Si they also hinder any O from bonding to C or H. The density is an input. So fast a quench leaves far more dangling bonds than a real film has, and the composition may really crystallise or unmix. VASP then calculated the cells in r²SCAN+rVV10 at one k-point, without spin. A cell counts as relaxed if no force is over 0.15 eV/Å. A learned potential proposes how the ions follow a strain or a field, and directions in which it slides are pinned. That can leave one cell's modulus a fifth too high. The moduli are Voigt's averages, an upper bound. Neighbours are counted within 0.4 Å of the sum of their covalent radii but not across four-membered rings, and their means are over the atoms other than hydrogen. The mean bond length averages each kind of bond's median, and leaves out bonds to hydrogen. The formation energy is from the elements' crystals and molecules, whose runs had their own cutoff and k-meshes, with no correction. The electrons' responses are plain r²SCAN's. The spectrum is of independent electrons on a finer mesh, with the empty bands raised by HSE06's shift. The index is at 633 nm, from ε∞ in a finite field, with that spectrum's dispersion. A defect's absorption can pull a cell's index below √ε∞.", "check_against_measurements": {"summary": "Against measurements on deposited films, at their measured densities, this method's mean error, and its root-mean-square error in a change, were: Young's modulus 15% high and 31% (9 cases, and 4 with no value); index 31% high and 76% (10 cases, and 7 with no value); dielectric constant κ 4% low and 23% (13 cases, and 1 with no value). Over amorphous materials of all sorts, they were 1% high and 2% for 50 bond lengths, and 1% high and 13% for 53 coordination numbers. The index did no better than predicting no change. No formation energy or thermal conductivity was compared.", "properties": {"Young's modulus": {"bar": "missed, with an error in a change of 31%, against a bar of 22% and 143% for predicting no change", "least_change_taken_as_resolved": "37%"}, "dielectric constant κ": {"bar": "missed, with an error in a change of 23%, against a bar of 15% and 40% for predicting no change", "least_change_taken_as_resolved": "27%"}, "mean bond length": {"bar": "missed, with an error in a change of 2.7% among films, against a bar of 2% and 22% for predicting no change", "least_change_taken_as_resolved": "4%"}, "mean coordination number": {"bar": "missed, with an error in a change of 13% (15% among films), against a bar of 10% and 69% for predicting no change", "least_change_taken_as_resolved": "17%"}}, "failed": {"refractive index": "an error in a change of 76%, against a bar of 3.5% and 18% for predicting no change"}}, "doubts": ["Its gap in r²SCAN is under 0.25 eV on the spectrum's finer mesh, and defect levels often inflate such a cell's ε∞, which here is 14.9."], "atoms_in_the_cell": {"C": 20, "N": 6, "Si": 74}, "density_g_per_cm3": 2.515, "youngs_modulus_gpa": 157.434, "mean_coordination": 3.92, "mean_bond_length_angstrom": 2.137, "formation_energy_ev_per_atom": 0.106, "pressure_gpa": -3.402, "static_dielectric_constant": 19.183, "refractive_index": 3.521, "bulk_modulus_gpa": 87.173, "shear_modulus_gpa": 65.652, "electronic_dielectric_constant": 14.935, "hse06_gap_between_levels_at_gamma_ev": 0.593, "failures": [], "structure_from_the_learned_potential": {"cubic_cell_side_angstrom": 11.663, "positions_angstrom": {"C": [[1.609, 6.499, 3.147], [3.735, 11.236, 5.288], [11.168, 5.254, 4.9], [7.358, 7.472, 2.188], [0.571, 7.099, 6.958], [5.515, 9.314, 4.015], [5.069, 8.526, 1.22], [3.778, 9.824, 7.999], [1.099, 9.239, 9.177], [2.959, 8.173, 5.407], [6.51, 0.694, 4.196], [8.186, 8.628, 5.086], [4.739, 6.261, 3.641], [2.747, 9.613, 2.621], [0.74, 3.72, 7.275], [1.045, 10.289, 6.382], [4.402, 1.084, 7.889], [7.424, 10.508, 1.873], [3.227, 7.04, 8.463], [4.861, 11.559, 1.737]], "N": [[3.171, 10.048, 11.21], [0.066, 8.465, 4.356], [5.598, 7.952, 6.677], [10.033, 6.914, 2.978], [6.277, 10.637, 6.554], [2.506, 5.212, 5.525]], "Si": [[1.131, 8.532, 5.758], [2.986, 6.519, 4.432], [6.328, 11.022, 10.201], [1.602, 11.192, 2.939], [2.535, 0.998, 8.363], [7.694, 2.176, 1.177], [11.513, 6.798, 3.88], [11.159, 1.986, 10.282], [9.887, 5.435, 1.907], [7.672, 4.272, 4.06], [10.87, 10.666, 6.744], [4.819, 2.363, 6.543], [11.098, 4.007, 3.444], [2.106, 7.886, 1.948], [7.788, 1.991, 3.529], [10.222, 1.822, 3.978], [4.629, 11.1, 6.967], [7.173, 2.27, 7.172], [1.605, 4.082, 8.925], [1.991, 10.389, 8.018], [0.246, 5.717, 9.908], [6.093, 10.891, 3.103], [4.001, 7.067, 0.612], [4.4, 7.334, 9.946], [10.043, 9.619, 10.991], [1.303, 4.846, 2.205], [11.39, 11.508, 11.347], [10.89, 9.402, 8.833], [10.457, 7.41, 7.638], [10.807, 2.836, 7.932], [3.343, 3.767, 10.997], [7.969, 6.742, 10.344], [1.399, 7.413, 8.665], [1.866, 2.163, 10.246], [0.844, 5.265, 6.199], [7.843, 6.053, 0.995], [3.935, 10.007, 1.188], [0.133, 8.39, 0.701], [7.825, 9.114, 10.553], [1.301, 1.971, 6.599], [9.999, 2.61, 0.695], [6.527, 0.148, 0.756], [9.085, 10.34, 5.169], [5.916, 1.473, 9.013], [1.447, 9.834, 10.933], [7.338, 0.194, 5.839], [6.402, 9.12, 5.639], [9.177, 10.476, 2.724], [1.887, 11.625, 5.27], [11.445, 9.501, 2.918], [3.935, 4.491, 6.274], [9.674, 5.739, 9.09], [10.768, 1.25, 6.25], [3.563, 1.164, 2.438], [3.596, 5.23, 8.461], [5.751, 5.277, 4.98], [4.651, 5.187, 2.018], [4.363, 9.71, 9.857], [8.642, 7.236, 6.25], [4.662, 1.127, 4.562], [3.918, 8.171, 7.109], [8.871, 4.033, 7.552], [3.139, 3.475, 1.646], [5.62, 7.801, 2.905], [6.527, 6.487, 6.938], [0.069, 5.964, 0.511], [6.482, 4.168, 0.856], [8.73, 8.018, 3.294], [6.92, 8.899, 1.012], [10.745, 0.603, 1.933], [3.689, 9.578, 4.322], [5.593, 3.612, 10.309], [9.35, 5.135, 5.491], [6.084, 5.77, 9.235]]}}, "structure_relaxed_by_dft": {"cubic_cell_side_angstrom": 11.663, "positions_angstrom": {"C": [[1.613, 6.467, 3.14], [3.74, 11.226, 5.286], [11.166, 5.249, 4.893], [7.372, 7.485, 2.198], [0.564, 7.099, 6.966], [5.515, 9.309, 4.024], [5.092, 8.544, 1.239], [3.781, 9.806, 8.005], [1.1, 9.243, 9.191], [2.96, 8.167, 5.414], [6.505, 0.694, 4.206], [8.181, 8.637, 5.086], [4.74, 6.256, 3.657], [2.723, 9.602, 2.615], [0.65, 3.662, 7.219], [1.047, 10.285, 6.388], [4.409, 1.081, 7.888], [7.458, 10.53, 1.891], [3.228, 7.03, 8.5], [4.866, 11.568, 1.741]], "N": [[3.203, 10.028, 11.196], [0.076, 8.458, 4.347], [5.601, 7.962, 6.692], [10.049, 6.946, 2.966], [6.281, 10.638, 6.561], [2.525, 5.213, 5.599]], "Si": [[1.138, 8.525, 5.762], [2.987, 6.502, 4.461], [6.355, 11.026, 10.208], [1.572, 11.229, 2.932], [2.528, 1.006, 8.372], [7.709, 2.199, 1.175], [11.519, 6.786, 3.871], [11.128, 1.937, 10.232], [9.876, 5.442, 1.915], [7.649, 4.334, 3.989], [10.861, 10.646, 6.758], [4.786, 2.374, 6.537], [11.08, 4.021, 3.413], [2.136, 7.854, 1.933], [7.752, 2.02, 3.537], [10.163, 1.843, 3.994], [4.626, 11.09, 6.973], [7.153, 2.306, 7.16], [1.513, 4.044, 8.84], [1.998, 10.393, 8.033], [0.253, 5.703, 9.895], [6.104, 10.886, 3.118], [4.034, 7.086, 0.613], [4.452, 7.317, 9.941], [10.059, 9.654, 11.007], [1.308, 4.804, 2.16], [11.444, 11.522, 11.356], [10.89, 9.391, 8.84], [10.451, 7.418, 7.641], [10.716, 2.8, 7.877], [3.372, 3.852, 10.883], [7.997, 6.767, 10.37], [1.408, 7.424, 8.672], [1.849, 2.196, 10.223], [0.83, 5.254, 6.211], [7.848, 6.046, 1.017], [3.944, 10.013, 1.186], [0.112, 8.338, 0.671], [7.836, 9.134, 10.57], [1.261, 1.895, 6.579], [10.011, 2.642, 0.635], [6.545, 0.172, 0.766], [9.087, 10.337, 5.19], [5.948, 1.471, 9.008], [1.471, 9.813, 10.951], [7.336, 0.2, 5.846], [6.397, 9.123, 5.646], [9.211, 10.526, 2.759], [1.896, 11.618, 5.259], [11.457, 9.448, 2.9], [3.953, 4.503, 6.385], [9.676, 5.757, 9.103], [10.695, 1.199, 6.261], [3.562, 1.184, 2.409], [3.49, 5.188, 8.615], [5.744, 5.255, 5.02], [4.658, 5.194, 2.017], [4.396, 9.692, 9.843], [8.644, 7.243, 6.261], [4.642, 1.128, 4.556], [3.915, 8.152, 7.112], [8.844, 4.081, 7.542], [3.156, 3.489, 1.565], [5.632, 7.801, 2.926], [6.521, 6.488, 6.938], [0.046, 5.903, 0.494], [6.497, 4.189, 0.863], [8.732, 8.016, 3.32], [6.939, 8.912, 1.026], [10.75, 0.659, 1.904], [3.695, 9.57, 4.329], [5.656, 3.593, 10.29], [9.332, 5.152, 5.474], [6.179, 5.774, 9.236]]}}, "run_times": ["melt and quenches on learned NEPs in LAMMPS, and an anneal on PET-MAD-S 1.6, 6 runs (100 atoms): 3,642 to 4,014 s each on 4 vCPUs (AMD EPYC).", "r²SCAN+rVV10 relaxation in VASP, 6 runs (100 atoms): 511 to 1,081 s each on 16 vCPUs (AMD EPYC, Intel Xeon).", "r²SCAN response to a field in VASP, 4 runs (100 atoms): 1,724 to 2,975 s each on 16 vCPUs (AMD EPYC, Intel Xeon).", "r²SCAN+rVV10 force constants in VASP, 4 runs (100 atoms): 530 to 948 s each on 16 vCPUs (AMD EPYC, Intel Xeon).", "r²SCAN+rVV10 elastic constants in VASP, 6 runs (100 atoms): 860 to 1,509 s each on 16 vCPUs (AMD EPYC, Intel Xeon).", "HSE06 levels in VASP, 4 runs (100 atoms): 99 to 117 s each on 16 vCPUs (AMD EPYC, Intel Xeon).", "r²SCAN optical spectrum in VASP, 4 runs (100 atoms): 409 to 685 s each on 16 vCPUs (AMD EPYC, Intel Xeon)."]}